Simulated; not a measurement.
{"formula": "CHCl3", "space_group": "Pnma", "property": "effective masses", "method": {"name": "r²SCAN+rVV10 without spin–orbit coupling or phonons, as the bare bands' conductivity masses, averaged over each edge's carriers at 300 K", "program": "The DFT code and BoltzTraP2 26.3.1"}, "notes": ["A carrier's mass is the harmonic mean over directions.", "The distance to the next band is the least at one k-point, among the states within 0.1 eV of the edge.", "Coordinates of k are in the reciprocal axes of the conventional cell.", "The remaining notes are on the crystal's structure and ground state.", "In a crystal of molecules, the gap in r²SCAN+rVV10 was typically 35 to 45% narrower than by G₀W₀ in our tests."], "caution": "Some of these results are doubtful; see the notes after them.", "structure": {"cell": {"a": 7.252, "b": 9.292, "c": 5.745}, "sites": [["C", "4c", 0.0858, 0.25, 0.0214], ["H", "4c", 0.4403, 0.25, 0.4339], ["Cl", "4c", 0.1027, 0.25, 0.7138], ["Cl", "8d", 0.1877, 0.0941, 0.1431]], "relaxed_in": "r²SCAN+rVV10", "starting_structure": "a measured one from the Crystallography Open Database"}, "values": {"electron_mass_mₑ": 1.5, "electron_masses_by_direction_mₑ": {"along c": 1.0, "along b": 1.2, "along a": 4.6}, "electron_density_of_states_mass_mₑ": 2.8, "effective_density_of_conduction_states_at_300_K_per_cm3": 1.2e+20, "conduction_bottom_at": "near k = (0, 0, 0.33)", "distance_to_the_next_conduction_band_eV": 0.03, "hole_mass_mₑ": 4.3, "hole_masses_by_direction_mₑ": {"along b": 2.5, "along c": 4.6, "along a": 13}, "hole_density_of_states_mass_mₑ": 7.1, "effective_density_of_valence_states_at_300_K_per_cm3": 4.7e+20, "valence_top_at": "near k = (0, 0, 0.33)", "distance_to_the_next_valence_band_eV": 0.0}, "ground_state": {"method": "r²SCAN+rVV10", "program": "dft", "energy_above_hull_meV_per_atom": 60, "magnetic_order": "none"}, "notes_on_the_results": {"notes": ["The remaining notes are on the crystal's structure and ground state.", "Its volume ends 5% smaller than in the measured structure from which it began. The calculation leaves out thermal and zero-point expansion."], "on_the_method": {"known_error": "We have no test on crystals of molecules or on bands as narrow as its holes', whose masses depend strongly on the functional, and whose real carriers often hop as small polarons."}}, "run_times": {"this_property": ["r²SCAN+rVV10 single point with band energies, 6 runs (20 atoms, 24 k-points): from 7 s (bands at 30 k-points) to 28 s (bands at 320 k-points) on 16 vCPUs, summing to 96 s.", "r²SCAN+rVV10 single point with band energies (20 atoms, 24 k-points, bands at 2 k-points): 10 s on 4 vCPUs (AMD EPYC).", "BoltzTraP2, band interpolation and Boltzmann transport (20 atoms, 13 bands, 532 irreducible k-points): 15 s on 4 vCPUs (AMD EPYC).", "Together these used 27 vCPU-minutes."]}}